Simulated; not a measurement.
{"fragment": "Al(CH3CH(CH2)CH3)(Me-amd)", "formula": "AlC8H18N2", "abbreviations": {"CH3CH(CH2)CH3": "isobutyl, C4H9", "Me-amd": "N,N'-dimethylacetamidinate, C4H9N2"}, "face": "Ni₂Al₃(10-11)", "about": "Part of a network of reactions for the thermal atomic layer deposition of Ni2Al3 on itself. The slab was cut from the crystal at rev-vdW-DF2's lattice (a = 4.023, c = 4.895 Å), and is 8.5 Å thick, with its lowest 56% of atoms held and Al outermost. In rev-vdW-DF2 it had the lowest surface energy of 27 endings of 9 low-index faces that aren't polar, each in its smallest cell, at chemical potentials midway between those of the film's equilibria with its two neighbouring solids. In rev-vdW-DF2's tests of this slab with Cl, CO and an adatom, a finer k-mesh than the energies' moved an energy of adsorption by up to 0.01 eV (0.9%), a wider cell (where the site was the same) by 0.01 eV (0.9%), and more held layers by 0.04 eV (2.9%), where the percentages are of those energies' mean size.", "method": "Plane-wave PAW DFT. rev-vdW-DF2 made the structures and vibrations, from starts that learned potentials proposed, and r²SCAN+rVV10, optB88-vdW and RPBE are single points on those structures. optB88-vdW is close kin to rev-vdW-DF2, so their agreement shows little, and RPBE has no dispersion, so it binds large fragments too weakly. A star marks what is adsorbed. Each fragment is alone in its cell on a clean face, where a film that grows is crowded and rough. Energies are electronic, with no zero-point energy unless they say so. The slab is Al96Ni48, with its lowest 80 atoms held, in a cell of 1.93 nm² by 27.5 Å, with a dipole correction. Its k-mesh is 2×2 shifted for structures and 3×3 for energies, which are extrapolated from a Gaussian smearing of 0.2 eV. Each energy had a search for lower electronic states. rev-vdW-DF2's also tested for a magnet, and the other methods have spin only where it found one. Free molecules and solids were relaxed in rev-vdW-DF2 too, in cells and meshes of their own, and each method has one cutoff for them and the slab. Atoms count as bonded within 1.22 times the sum of their covalent radii plus 0.1 Å, and hollows of different stacking aren't told apart. Wavenumbers are with the slab held still, so by the reduced mass the stretch of a bond to one of its atoms is too low, by up to about half where that atom is much the lighter.", "search": "The learned potential PET-MAD relaxed 112 starts, which were made by docking it at random sites. It then tried 96 changes to the lowest. Another learned potential relaxed 144 more starts. DFT relaxed 4 of the proposed structures.", "known_errors": ["Against 9 binding energies of H, O and small molecules on Ru, Rh and Ir, derived from measurements, the mean absolute error was 0.33 eV (29% of the mean size) in rev-vdW-DF2, 0.49 (43%) in r²SCAN+rVV10, 0.33 (29%) in optB88-vdW and 0.29 (25%) in RPBE. In rev-vdW-DF2, all of them were too strong. RPBE's error is mostly that of NH₃ and two alkanes, which it binds too weakly or not at all. In rev-vdW-DF2, 7 differences between them of over 0.2 eV (0.61 on average) were 25% off, and 100% had the right sign. So rev-vdW-DF2 missed our pass mark (0.2 eV and 25%, with differences under 50% off and 85% right in sign). Trends between faces are barely tested. No measured case had a halogen, a precursor or a large ligand, or was on Mo or a compound.", "In all 26 whole reactions that were checked against tabulated enthalpies (of metal halides, carbonyls and RuO₄), all four methods put the way from the gaseous precursor to the film too far uphill, by a mean 1.6 to 1.9 eV a molecule (47% to 57% of the mean size). Their spread doesn't show this error, and how it's shared among the steps is unknown.", "A random 75 early fragments were searched again, about three times as hard and from another seed. In rev-vdW-DF2 that found a state over 0.1 eV lower (3% of a mean formation energy) in 6 of them, by at most 0.8 eV. The larger ones among them had had about 50 to 65 starts on PET-MAD, where later ones have 112."], "first_starts_that_became_something_else_on_PET-MAD": {"Al(CH3CH(CH2)CH3)(CH3CNCH3)(CH3N)*": 1}, "formation_energy_eV": {"reaction": "Al(solid) + 8 CH4(g) + 2 NH3(g) → Al(CH3CH(CH2)CH3)(Me-amd)* + 10 H2(g)", "rev-vdW-DF2": 3.54, "r²SCAN+rVV10": 4.33, "optB88-vdW": 3.12, "RPBE": 6.82, "range": "3.70 eV, 83% of their mean size (1.21 eV without RPBE)", "signs": "agree"}, "in_rev-vdW-DF2": {"bonded": "Al to 3 Al; N to 1 Al (×2); C to 1 Al", "bonds_to_the_slab_Å": {"Al1–Al(s)": [2.56, 3.07, 3.07], "N19–Al(s)": [2.0], "C20–Al(s)": [2.05], "N25–Al(s)": [1.99]}, "own_bonds_Å": {"Al1–C2": 1.99, "C2–C5": 1.54, "C5–C7": 1.53, "C5–C11": 1.53, "Al1–N19": 1.97, "C15–N19": 1.47, "Al1–C20": 2.52, "N19–C20": 1.55, "C20–C21": 1.52, "Al1–N25": 1.97, "C20–N25": 1.55, "N25–C26": 1.48}, "bader_charge_e": "not given, as its basins were doubtful", "work_function_eV": {"clean": 3.88, "with_it": 3.58}, "largest_move_of_a_slab_atom_Å": 0.31, "poses_and_their_eV_above_it_on_the_structures_mesh": [["Al to 3 Al; N to 1 Al (×2); C to 1 Al", 0.0], ["Al to 3 Al; N to 1 Al (×2); C to 1 Al", 0.04]], "structure_Å": "Al1 0.00 0.00 2.33; C2 -0.67 0.36 4.17; H3 0.18 0.19 4.86; H4 -1.41 -0.43 4.41; C5 -1.29 1.74 4.45; H6 -1.55 1.80 5.53; C7 -0.30 2.87 4.16; H8 -0.03 2.88 3.09; H9 0.63 2.75 4.74; H10 -0.72 3.86 4.40; C11 -2.59 1.95 3.66; H12 -3.32 1.16 3.88; H13 -3.05 2.92 3.88; H14 -2.38 1.91 2.57; C15 2.81 0.88 2.99; H16 3.88 0.75 2.75; H17 2.65 0.56 4.03; H18 2.57 1.95 2.92; N19 1.94 0.16 2.03; C20 2.07 -1.39 1.98; C21 2.89 -1.94 3.13; H22 2.51 -1.68 4.13; H23 3.93 -1.58 3.06; H24 2.94 -3.04 3.06; N25 0.59 -1.85 2.03; C26 0.24 -2.91 3.00; H27 0.48 -2.63 4.04; H28 -0.84 -3.08 2.94; H29 0.75 -3.86 2.77; Al(s) -0.72 0.48 -0.07; Al(s) -0.09 -2.20 0.19; Al(s) 2.00 0.92 0.19; Al(s) 2.77 -1.86 0.11"}, "run_times": ["a search for a fragment's poses with the learned potential PET-MAD (173 atoms): 1,342 s on 16 vCPUs (AMD EPYC).", "relaxations with a learned potential, and not DFT (173 atoms): 57 s on one shared H100.", "rev-vdW-DF2 relaxation of a slab, 5 runs (144 to 173 atoms): 128 to 1,203 s each on 16 vCPUs (AMD EPYC, Intel Xeon).", "rev-vdW-DF2 single point on a slab, with a search for lower electronic states, 2 runs (144 atoms): 99 to 707 s each on 16 vCPUs (AMD EPYC, Intel Xeon).", "r²SCAN+rVV10 single point on a slab, with a search for lower electronic states, 2 runs (144 to 173 atoms): 380 to 444 s each on 16 vCPUs (Intel Xeon).", "optB88-vdW single point on a slab, with a search for lower electronic states, 2 runs (144 to 173 atoms): 102 to 243 s each on 16 vCPUs (AMD EPYC, Intel Xeon).", "RPBE single point on a slab, with a search for lower electronic states, 2 runs (144 to 173 atoms): 76 to 112 s each on 16 vCPUs (AMD EPYC).", "a run of the DFT code that needed more memory (173 atoms): 453 s on 16 vCPUs (Intel Xeon).", "rev-vdW-DF2 single point on a slab, with a search for lower electronic states (173 atoms): 682 s on 32 vCPUs (Intel Xeon).", "rev-vdW-DF2 force constants of an adsorbate by finite differences in the DFT code, 5 runs (173 atoms): 1,185 to 4,753 s each on 16 vCPUs (AMD EPYC, Intel Xeon)."]}